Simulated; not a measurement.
{"formula": "K2Na2Sm4Ta2O13", "space_group": "C2/c", "property": "band gap", "method": {"name": "HSE06, without phonons or spin–orbit coupling, but for the values that name the coupling", "program": "our DFT code"}, "notes": ["Real 4f levels can lie within the gap, and absorb light below it.", "The remaining notes are on the crystal's structure and ground state.", "Sm is calculated as trivalent, with its 4f electrons held in the core, so their moment and levels are left out. Its PAW file is pslibrary's, regenerated with an added f projector that was set by agreement with VASP.", "Sm's empty 4f level may really lie below the conduction band, and narrow the gap.", "The ground state's values with spin–orbit coupling are our DFT code's without it, plus the changes that VASP finds in r²SCAN, since our DFT code can't add it with our PAW files that hold 4f electrons in the core."], "values": {"band_gap_eV": 5.57, "gap_type": "direct", "valence_top_at": "Γ", "conduction_bottom_at": "Γ", "least_direct_gap_eV": 5.57, "band_gap_with_spin_orbit_eV": 5.56, "least_direct_gap_with_spin_orbit_eV": 5.56}, "structure": {"cell": {"a": 24.164, "b": 5.672, "c": 11.229, "beta": 116.45}, "sites": [["K", "8f", 0.2492, 0.0523, 0.1324], ["Na", "8f", 0.1593, 0.4631, 0.5236], ["Sm", "8f", 0.0632, 0.0462, 0.9501], ["Sm", "8f", 0.063, 0.4628, 0.6726], ["Ta", "8f", 0.1512, 0.0336, 0.2827], ["O", "4e", 0, 0.7421, 0.25], ["O", "8f", 0.001, 0.2514, 0.4759], ["O", "8f", 0.102, 0.2305, 0.3412], ["O", "8f", 0.1307, 0.1915, 0.6389], ["O", "8f", 0.1324, 0.2719, 0.1406], ["O", "8f", 0.1352, 0.2257, 0.8772], ["O", "8f", 0.2356, 0.0637, 0.376]], "relaxed_in": "r²SCAN", "starting_structure": "a measured one from the Crystallography Open Database"}, "ground_state": {"method": "r²SCAN", "program": "our DFT code", "energy_above_hull_meV_per_atom": 0, "band_gap_eV": 4.63, "band_gap_with_spin_orbit_eV": 4.63, "magnetic_order_without_4f_moments": "none"}, "notes_on_the_results": {"notes": ["The gap with spin–orbit coupling is HSE06's, less the 0.01 eV that the coupling takes from the gap in VASP's r²SCAN on this structure. That is only an estimate. The least direct gap with it is estimated in the same way. The coupling can't be added in our DFT code, since our PAW files with 4f electrons in the core are only scalar-relativistic."], "on_the_method": {"known_error": "In our tests on 35 oxides of early transition metals to which it gave over 4 eV, HSE06's gap was always wider than the measured one, mostly an edge of absorption, by 1.0 eV on average."}}, "run_times": {"this_property": ["Our DFT code, HSE06 single point with band energies (46 atoms, 10 k-points, bands at 4 k-points): 4.8 min on 32 vCPUs (AMD EPYC)."]}}